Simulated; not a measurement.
{"formula": "TlYGeS4", "space_group": "P2_1/m", "property": "electric field gradients and quadrupole couplings", "method": {"name": "r²SCAN+rVV10", "program": "dft", "known_error": "In our tests on 74 crystals, 83 quadrupole couplings of various elements lay typically 10% from the measured ones, and within 25% four times in five, though small ones can be far off."}, "notes": ["The gradients are for atoms at rest. Vzz is the tensor's principal value of largest size. A coupling is the size of eQVzz/h, for the isotope's tabulated quadrupole moment Q (Stone, IAEA, INDC(NDS)-0833, 2021). A site's number counts its element's sites in the structure's order.", "Spin–orbit coupling is left out, which can move the gradients at and beside Tl. In our tests it moved some heavy elements' by next to nothing, and Bi's in Bi₂Se₃ by over half.", "We haven't compared a gradient at Tl with measurement, so the known error doesn't cover it.", "The remaining notes are on the crystal's structure and ground state.", "The gap in r²SCAN+rVV10 is typically 20 to 30% too narrow, by our tests."], "caution": "Some of these results are doubtful; see the notes after them.", "values": {"sites": {"Tl": {"Vzz_1e21_V_per_m2": 5.83, "asymmetry": 0.22}, "Y": {"Vzz_1e21_V_per_m2": 6.58, "asymmetry": 0.88}, "Ge": {"Vzz_1e21_V_per_m2": -2.8, "asymmetry": 0.19, "isotope": "73Ge", "quadrupole_coupling_size_MHz": 13.2, "highest_NQR_line_MHz": 2.2}, "S1": {"Vzz_1e21_V_per_m2": 14.7, "asymmetry": 0.1, "Vzz_axis": "towards a neighbouring Ge", "isotope": "33S", "quadrupole_coupling_size_MHz": 24.7, "highest_NQR_line_MHz": 12.4}, "S2": {"Vzz_1e21_V_per_m2": 13.1, "asymmetry": 0.02, "Vzz_axis": "towards a neighbouring Ge", "isotope": "33S", "quadrupole_coupling_size_MHz": 21.9, "highest_NQR_line_MHz": 11.0}, "S3": {"Vzz_1e21_V_per_m2": 11.5, "asymmetry": 0.03, "Vzz_axis": "towards a neighbouring Ge", "isotope": "33S", "quadrupole_coupling_size_MHz": 19.2, "highest_NQR_line_MHz": 9.61}}}, "structure": {"cell": {"a": 6.428, "b": 6.575, "c": 8.563, "beta": 108.09}, "sites": [["Tl", "2e", 0.2451, 0.25, 0.4361], ["Y", "2e", 0.2696, 0.25, 0.945], ["Ge", "2e", 0.7217, 0.25, 0.8211], ["S", "2e", 0.921, 0.25, 0.6562], ["S", "2e", 0.9329, 0.25, 0.0797], ["S", "4f", 0.4909, 0.5081, 0.7865]], "relaxed_in": "r²SCAN+rVV10", "starting_structure": "a calculated one from the Alexandria database"}, "ground_state": {"method": "r²SCAN+rVV10", "program": "dft", "energy_above_hull_meV_per_atom": 1, "magnetic_order": "none"}, "notes_on_the_results": {"notes": ["By Löwdin's projections, S1's p orbital along the axis of Vzz holds 1.28 electrons, and the two across it 1.68 each on average; S2's p orbital along the axis of Vzz holds 1.31 electrons, and the two across it 1.69 each on average; S3's p orbital along the axis of Vzz holds 1.33 electrons, and the two across it 1.65 each on average. These counts move charge from anions to cations, so they compare only between sites with like neighbours, and to about 0.03 electron. In our tests such counts followed large changes of a gradient, but not always those of about 10%.", "Where the asymmetry is near 1, Vzz's sign and axis say little."]}, "run_times": {"this_property": ["r²SCAN+rVV10 single point with electric field gradients (14 atoms, 120 k-points): 8 s on 16 vCPUs (AMD EPYC).", "r²SCAN+rVV10 single point (14 atoms, 120 k-points): 11 s on 16 vCPUs (Intel Xeon).", "Together these used 5.1 vCPU-minutes."]}}